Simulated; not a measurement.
{"formula": "NaAg2CeBr6", "space_group": "R3", "property": "relaxed structure and formation energy", "method": {"name": "r²SCAN+U (U = 1 eV on Ce)", "program": "dft", "known_error": "On oxides and halides of Ce and uranium in our tests, it missed measured formation enthalpies by 0.04 eV per atom on average."}, "notes": ["The hull is built from a list of measured and predicted phases of these elements, in the same method. Most of those were relaxed by a learned potential and then loosely by DFT, which in a few left the potential's cell as it was.", "The energies of the metals with a U, and of O₂, F₂ and Cl₂, each have a shift that is fitted to measured formation enthalpies.", "A label such as Ag1 counts that element's sites, in the structure's order.", "The formation energy is relative to bcc Na, fcc Ag, Ce's fitted energy and solid Br₂.", "Our list of phases has no other structure of this formula, so none was compared.", "The electrons with a U may settle in several states, and this is the lowest that a search found in this cell. The moment on Ce is the spin alone, without the orbital moment, which opposes the spin and is usually larger.", "In our tests on UO₂, CeO₂ and CeF₃, the gap in r²SCAN+U was about 1 to 3 eV too narrow (against the measured gaps in Chen and Kaltsoyannis, J. Phys. Chem. C 126, 11426, 2022; Lukens et al., Chemical Science, 2023; and Itoh et al., Journal of Luminescence, 2009).", "r²SCAN+U can choose the wrong magnetic order, or give one to a crystal that really has none."], "caution": "Some of these results are doubtful; see the notes after them.", "values": {"formation_energy_eV_per_atom": -1.42, "energy_above_hull_meV_per_atom": 22, "band_gap_eV": 2.14, "gap_is_direct": true, "least_direct_gap_eV": 2.14, "density_g_per_cm3": 4.68, "volume_Å3_per_atom": 30.46, "magnetic_order": "ferromagnetic", "kind_of_order_is_decided_in_this_method": false, "net_moment_μB_per_formula_unit": 1.0, "dimensions_of_bonding": 3, "is_polar": true, "nearest_neighbours_Å": {"Ag–Br": 2.84, "Ce–Br": 2.93, "Na–Br": 2.93}, "neighbours": {"Na": "6 Br (3 at 2.93 and 3 at 3.00 Å) [NaBr₆ octahedron, angles 83 to 98°]", "Ag1": "6 Br (3 at 2.84 and 3 at 2.96 Å) [AgBr₆ octahedron, angles 85 to 94°]", "Ag2": "6 Br (3 at 2.84 and 3 at 2.96 Å) [AgBr₆ octahedron, angles 84 to 96°]", "Ce": "6 Br (3 at 2.93 and 3 at 2.94 Å) [CeBr₆ octahedron, angles 84 to 96°]", "Br1": "2 Ag at 2.84 and 2.96 Å, 1 Ce at 2.93 Å and 1 Na at 3.00 Å", "Br2": "2 Ag at 2.84 and 2.96 Å, 1 Na at 2.93 Å and 1 Ce at 2.94 Å"}, "shortest_distances_of_other_pairs_Å": {"Ag–Ce": 3.74, "Na–Ag": 3.78}, "lowest_mixture_of_other_formulas": [{"formula": "AgBr", "space_group": "Fm-3m", "share_of_atoms": 0.4, "formation_energy_eV_per_atom": -0.456, "structure_is_from": "the Materials Project"}, {"formula": "CeBr3", "space_group": "P6_3/m", "share_of_atoms": 0.4, "formation_energy_eV_per_atom": -2.246, "structure_is_from": "the Materials Project"}, {"formula": "NaBr", "space_group": "Fm-3m", "share_of_atoms": 0.2, "formation_energy_eV_per_atom": -1.807, "structure_is_from": "the Materials Project"}], "energy_above_that_mixture_meV_per_atom": 22}, "structure": {"cell": {"a": 7.235, "c": 20.157}, "sites": [["Na", "3a", 0, 0, 0], ["Ag", "3a", 0, 0, 0.1876], ["Ag", "3a", 0, 0, 0.6894], ["Ce", "3a", 0, 0, 0.5041], ["Br", "9b", 0.0181, 0.6732, 0.7621], ["Br", "9b", -0.0142, 0.3077, 0.596]], "relaxed_in": "r²SCAN+U (U = 1 eV on Ce)", "before_relaxation": {"source": "a calculated one from the Alexandria database", "space_group": "R3", "cell": {"a": 7.425, "c": 20.301}, "sites": [["Na", "3a", 0, 0, 0], ["Ag", "3a", 0, 0, 0.2427], ["Ag", "3a", 0, 0, 0.6855], ["Ce", "3a", 0, 0, 0.4887], ["Br", "9b", 0.0018, 0.6637, 0.7487], ["Br", "9b", 0.0122, 0.3125, 0.5839]]}}, "notes_on_the_results": {"notes": ["DFT reaches this structure both by itself and after a learned potential has taken the relaxation's first steps. No distortion of lower symmetry was looked for, except any that an order of spins or orbitals brings, so the crystal may be unstable against one.", "The crystal's relaxation moved far from the starting structure.", "Through its 6 Br, Na shares a face with 1 Ag, edges with 3 Ag, and corners with 3 Ag and 6 Ce. Through its 6 Br, Ag1 shares a face with 1 Na, edges with 3 Ce, and corners with 3 Na and 6 Ag (Ag–Br–Ag 134 to 136°). Through its 6 Br, Ag2 shares a face with 1 Ce, edges with 3 Na, and corners with 6 Ag (Ag–Br–Ag 134 to 136°) and 3 Ce. Through its 6 Br, Ce shares a face with 1 Ag, edges with 3 Ag, and corners with 6 Na and 3 Ag.", "The magnetic order is undecided, since the lowest states are too close to rank with confidence. The spins lie 7.2 Å or more apart and hardly couple, so they would be paramagnetic at all but the lowest temperatures.", "Occupations of the f shells' natural orbitals, out of 1 for each spin, with U = 1 eV on Ce: Ce, majority 1.00, 0.03 × 3, 0.01 × 3 and minority 0.02 × 3, 0.01 × 3, 0.00.", "The band gap is direct, at a point near k = (0, 0.03, 0.67). Both edges of the gap belong to the majority spin. The valence bands are as high at the zone-boundary point k = (0, 0.5, 1), to within 0.01 eV. Here k is in the reciprocal axes of the conventional cell."]}, "run_times": {"relaxation_and_ground_state": ["The learned potential PET-MAD, first guess at the structure, which DFT may not use (10 atoms): 27 s on 4 vCPUs (AMD EPYC).", "r²SCAN+U single point, 12 runs: from 15 s (10 atoms, 16 k-points, spin-polarised, light settings) to 3.3 min (10 atoms, 50 k-points, spin-polarised) on 4 vCPUs (Intel Xeon), summing to 19 min.", "r²SCAN+U single point, 3 runs (20 atoms, spin-polarised): from 37 s (64 k-points) to 53 s (32 k-points, light settings) on 16 vCPUs, summing to 2.2 min.", "r²SCAN+U search for the lowest filling of the orbitals, 3 runs (10 atoms, 2×2×2 k-mesh, spin-polarised, light settings): 16 s to 1.8 min each on 4 vCPUs (Intel Xeon), summing to 3.6 min.", "r²SCAN+U relaxation, 2 runs (10 atoms, spin-polarised): 74 s (50 k-points, 7 steps) and 2.3 min (3×3×3 k-mesh, 16 steps) on 16 vCPUs (Intel Xeon).", "r²SCAN+U relaxation (10 atoms, 25 k-points, spin-polarised, 4 steps): 2.7 min on 4 vCPUs (Intel Xeon).", "r²SCAN+U single point with band energies, 2 runs (10 atoms, 128 k-points, spin-polarised): 38 s (bands at 37 k-points) and 60 s (bands at 39 k-points) on 16 vCPUs (Intel Xeon).", "Together these used 3.7 vCPU-hours."]}}